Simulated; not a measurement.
{"formula": "ZnMnGe2O6", "space_group": "P2_1/c", "property": "orbital make-up of the electronic states", "method": {"name": "r²SCAN+U (U = 1.7 eV on Mn), with Löwdin's projections of the states", "program": "our DFT code", "known_error": "In our tests on eleven compounds of Cr to Ni, VASP's U, which acts on other orbitals than our DFT code's, gave the d states 1 to 9 points more of the valence edge, in one made the lowest empty state another band's, and moved the d states' centre up by up to 0.4 eV and the anion's p down by up to 0.6 in the five where those were compared, while another choice of orbitals often changes a share by 10 to 60% of itself."}, "notes": ["Our DFT code projects the states on free atoms' orbitals, made orthogonal by Löwdin's method, and our own script averages over energy, so counts and shares are approximate.", "A shell's centre is the mean energy of the middle 80% of its filled states, over all its element's atoms, and its marks are the means around their 10% and 90% points. Its count includes its share of the bonds, so a formally empty shell has one too.", "What a shell has below the lowest energy that is counted, as in the 2s bands of N, O and F, is left out, so its count can be short.", "In our tests against measurement (in arXiv:1505.05245 and arXiv:2007.11150), r²SCAN put the d states of Zn and Cd 1.6 to 3.2 eV too high.", "Energies are from the valence-band top, and states are counted down to −12 eV, or −17 for Zn 3d and Ge 4s. A shell may have gaps between its marks, so its centre is a mean and needn't be a level. Weight in a distant band can pull a mark far out, and the centre too.", "The U lowers the filled states of the shell that it acts on and raises the empty ones, so these figures depend on its size.", "The shares of the highest filled and the lowest empty state are means over any states that are degenerate with them. Those within 0.3 eV can differ, since a flatter band nearby can outweigh that state.", "The remaining notes are on the crystal's structure and ground state.", "In our tests on oxides of divalent Mn or Ni, the gap in r²SCAN with a U was mostly too narrow, by up to 1.8 eV.", "r²SCAN+U can choose the wrong magnetic order, or give one to a crystal that really has none."], "caution": "Some of these results are doubtful; see the notes after them.", "values": {"filled_shells": {"Zn 3d": {"electrons_per_atom": 9.9, "centre_eV": -5.42, "lower_mark_eV": -6.4, "upper_mark_eV": -3.3}, "Mn 3d": {"electrons_per_atom": 5.2, "centre_eV": -2.09, "lower_mark_eV": -4.8, "upper_mark_eV": -0.1}, "Ge 4s": {"electrons_per_atom": 0.5, "centre_eV": -8.74, "lower_mark_eV": -9.8, "upper_mark_eV": -5.8}, "Ge 4p": {"electrons_per_atom": 1.0, "centre_eV": -5.58, "lower_mark_eV": -7.3, "upper_mark_eV": -3.1}, "O 2p": {"electrons_per_atom": 5.1, "centre_eV": -3.94, "lower_mark_eV": -7.2, "upper_mark_eV": -1.8}}, "shares_within_0.3_eV_of_the_valence_band_top_percent": {"Mn 3d": 56, "O 2p": 38, "Ge 4p": 1, "the rest": 4}, "shares_within_0.3_eV_of_the_conduction_band_bottom_percent": {"Ge 4s": 27, "O 2p": 10, "Ge 4p": 2, "the rest": 61}, "shares_of_the_highest_filled_state_percent": {"Mn 3d": 53, "O 2p": 42, "Ge 4p": 1, "the rest": 3}, "shares_of_the_lowest_empty_state_percent": {"Ge 4s": 27, "O 2p": 7, "Ge 4p": 1, "the rest": 64}}, "structure": {"cell": {"a": 9.685, "b": 9.398, "c": 5.49, "beta": 102.55}, "sites": [["Zn", "4e", 0.2474, -0.0061, 0.4672], ["Mn", "4e", 0.2464, 0.6502, 0.472], ["Ge", "4e", 0.0594, 0.166, 0.8067], ["Ge", "4e", 0.4498, 0.1612, 0.2588], ["O", "4e", 0.1091, 0.187, 0.1381], ["O", "4e", 0.1261, 0.6625, 0.7622], ["O", "4e", 0.1436, 0.0163, 0.7284], ["O", "4e", 0.3662, 0.6653, 0.1861], ["O", "4e", 0.3724, 0.5057, 0.7268], ["O", "4e", 0.3787, 0.2228, 0.5112]], "relaxed_in": "r²SCAN+U (U = 1.7 eV on Mn)", "starting_structure": "a calculated one from the Materials Project"}, "ground_state": {"method": "r²SCAN+U", "program": "our DFT code", "energy_above_hull_meV_per_atom": 22, "magnetic_order": "antiferromagnetic"}, "notes_on_the_results": {"notes": ["The rest of the states lies in shells that aren't named, such as most elements' outer s, or in no orbital, as between the atoms. At the conduction-band bottom it is so large that the named shells are a poor description. Most metals' empty p shells aren't projected on, so their neighbours' counts and shares take in part of that weight."]}, "run_times": {"this_property": ["Our DFT code, r²SCAN+U single point with density of states (40 atoms, 45 k-points, 396-point k-mesh for the density of states, spin-polarised): 12 min on 16 vCPUs (Intel Xeon)."]}}